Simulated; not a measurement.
{"formula": "ZrMn5Ga7", "space_group": "Imm2", "property": "plasma frequency and Fermi velocity", "method": {"name": "r²SCAN", "program": "The DFT code and BoltzTraP2 26.3.1", "known_error": "In our tests on 28 metals, its plasma frequencies missed the measured ones by 13% in the median and were mostly too high, most of all in the magnets Fe and FeSn, at 1.7 and 2.6 times the measured."}, "notes": ["BoltzTraP2 interpolated the bands from 1150 irreducible k-points. The sums over the Fermi surface are at 300 K, without spin–orbit coupling, averaged over magnetic domains. The plasma frequency is Drude's, unscreened. All electrons are taken to have one mean free path λ, which isn't calculated. Correlations that make electrons heavier are left out.", "These are the figures of the magnetic order that is given, and can change much with that order.", "The remaining notes are on the crystal's structure and ground state.", "r²SCAN can give a metal moments that are too large, or that the real one lacks, and can choose the wrong order.", "r²SCAN's large moments on Mn made several metals' volumes over 5% too large in our tests."], "caution": "The crystal's structure or ground state is in some doubt; see the notes after the results.", "values": {"plasma_frequency_eV": 1.57, "rms_fermi_velocity_1e5_m_per_s": 1.85, "resistivity_times_mean_free_path_1e-16_ohm_m2": 39.9, "lowest_plasma_frequency_eV": 1.48, "highest_plasma_frequency_eV": 1.68, "resistivity_times_mean_free_path_along_best_axis_1e-16_ohm_m2": 37.2, "resistivity_times_mean_free_path_along_worst_axis_1e-16_ohm_m2": 42.8}, "structure": {"cell": {"a": 5.234, "b": 8.641, "c": 8.635}, "sites": [["Zr", "2a", 0, 0, 0], ["Mn", "2b", 0, 0.5, 0.2644], ["Mn", "8e", 0.2439, 0.2513, 0.7583], ["Ga", "2a", 0, 0, 0.3442], ["Ga", "2a", 0, 0, 0.6666], ["Ga", "2b", 0, 0.5, 0.7468], ["Ga", "4d", 0, 0.3184, 0.4983], ["Ga", "4d", 0, 0.3373, 0.0201]], "relaxed_in": "r²SCAN", "starting_structure": "a calculated one from the Alexandria database"}, "ground_state": {"method": "r²SCAN", "program": "dft", "energy_above_hull_meV_per_atom": 87, "magnetic_order": "antiferromagnetic"}, "notes_on_the_results": {"notes": ["The plasma frequency is 1.68 eV along c, 1.56 along a and 1.48 along b, with a root mean square of 1.57. On their own k-mesh, these sums have 0.42 states per eV and atom at the Fermi level.", "The resistivity times λ is 37.2 × 10⁻¹⁶ Ω m² along c, 40.2 along a and 42.8 along b, with a harmonic mean of 39.9.", "The remaining notes are on the crystal's structure and ground state.", "A non-collinear magnetic order, of which none was calculated, is likely to be lower.", "In its magnetic order, a distortion strains the crystal by up to 0.8% and shifts atoms by up to 0.05 Å, which is averaged out in the structure that is given."]}, "run_times": {"this_property": ["r²SCAN single point with band energies, 10 runs (26 atoms, 288 k-points, spin-polarised): from 2.0 min (bands at 57 k-points) to 7.3 min (bands at 383 k-points) on 16 vCPUs (AMD EPYC), summing to 52 min.", "BoltzTraP2, band interpolation and Boltzmann transport, 4 runs (26 atoms, 18 bands): from 4 s (57 irreducible k-points) to 11 s (1,150 irreducible k-points) on 4 vCPUs (AMD EPYC), summing to 24 s.", "Together these used 14 vCPU-hours."]}}